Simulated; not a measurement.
{"series": "B adatoms on faces of Ru", "what_changes": "the face", "about": "These values are gathered from the members' own records, and the series may have further members that aren't given here. A pair of members is compared in the methods that have both. The methods disagree on it if two put it in opposite orders, each by more than any stated margin, and it's otherwise too close to tell if one is within that margin. Signs are counted likewise. A percentage is null where the mean size is within the margin. Agreement between methods doesn't show that they're right.", "quantities": [{"quantity": "barrier for hopping, in the easiest direction, in eV", "methods_and_checks": ["Plane-wave PAW in the DFT code. Sites and paths were searched on a learned potential that was corrected to each member's first method, and were converged in every semilocal one, while any hybrid's values are single points. A barrier for hopping is the highest saddle on the lowest route that was found from the adatom's lowest site to a copy of it, less that site's energy. On flat faces, mostly of metals, r²SCAN+rVV10's barriers have a median error of 26% against 87 measurements, which misses our mark of 20%."], "members": [{"member": "Ru(0001)", "note": "Its own record lists a doubt.", "r²SCAN+rVV10": 0.526, "PBEsol": 0.518, "RPBE": 0.496}, {"member": "Ru(10-10)", "note": "Its own record lists a doubt.", "PBEsol": 0.817, "r²SCAN+rVV10": 0.775, "RPBE": 0.768}], "agreement": {"margin": 0.02, "all methods": {"on_each_member's_sign": {"agree": 2, "disagree": 0}, "on_each_pair's_order": {"agree": 1, "disagree": 0}}, "PBEsol against r²SCAN+rVV10": {"on_each_member's_sign": {"agree": 2, "disagree": 0}, "on_each_pair's_order": {"agree": 1, "disagree": 0}, "mean_difference": 0.017, "mean_absolute_difference_as_percent_of_the_mean_size": 3.8, "mean_absolute_difference_in_changes_between_members_as_percent_of_their_mean_size": 20.1}, "RPBE against r²SCAN+rVV10": {"on_each_member's_sign": {"agree": 2, "disagree": 0}, "on_each_pair's_order": {"agree": 1, "disagree": 0}, "mean_difference": -0.0185, "mean_absolute_difference_as_percent_of_the_mean_size": 2.8, "mean_absolute_difference_in_changes_between_members_as_percent_of_their_mean_size": 9.2}}}, {"quantity": "adsorption energy, in eV", "methods_and_checks": ["Plane-wave PAW in the DFT code. Sites and paths were searched on a learned potential that was corrected to each member's first method, and were converged in every semilocal one, while any hybrid's values are single points. An adsorption energy is from the clean slab and the free atom, and is negative where the atom binds. Against 26 measured adsorption energies of metal atoms, nearly all on metals, r²SCAN+rVV10's median error is 26% (0.53 eV; always guessing the measured median gives 15%), and it binds too strongly in 21. That misses our mark of 10%."], "members": [{"member": "Ru(0001)", "note": "Its own record lists a doubt.", "r²SCAN+rVV10": -6.557, "PBEsol": -6.828, "RPBE": -6.002}, {"member": "Ru(10-10)", "note": "Its own record lists a doubt.", "PBEsol": -7.04, "r²SCAN+rVV10": -6.666, "RPBE": -6.145}], "agreement": {"margin": 0.02, "all methods": {"on_each_member's_sign": {"agree": 2, "disagree": 0}, "on_each_pair's_order": {"agree": 1, "disagree": 0}}, "PBEsol against r²SCAN+rVV10": {"on_each_member's_sign": {"agree": 2, "disagree": 0}, "on_each_pair's_order": {"agree": 1, "disagree": 0}, "mean_difference": -0.322, "mean_absolute_difference_as_percent_of_the_mean_size": 4.9, "mean_absolute_difference_in_changes_between_members_as_percent_of_their_mean_size": 94.5}, "RPBE against r²SCAN+rVV10": {"on_each_member's_sign": {"agree": 2, "disagree": 0}, "on_each_pair's_order": {"agree": 1, "disagree": 0}, "mean_difference": 0.538, "mean_absolute_difference_as_percent_of_the_mean_size": 8.1, "mean_absolute_difference_in_changes_between_members_as_percent_of_their_mean_size": 31.2}}}]}